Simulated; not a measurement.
{"formula": "ZnSiAsP", "space_group": "Cc", "property": "point defect", "of": {"defect": "Nb on Si's site"}, "method": {"name": "r²SCAN supercell at one k-point, searched from several starting structures in PBEsol, corrected for its size, and set against HSE06's band edges", "program": "VASP 6.6.1, with our DFT code for the band edges and the permittivity, and pydefect 0.10.1 for the correction"}, "notes": ["Charges from +1 to −3 were calculated, in a supercell of 48 atoms whose images lie 10.2 Å apart. There, at one mean-value k-point, away from Γ, VASP relaxed 20 defect structures with PBEsol, and then, with r²SCAN, the best at each charge that the defect held. A relaxation stops, often at its first step in the second functional, once it is predicted to gain under 4 meV more in the first or 8 meV in the second, and that gain is counted. One that runs out of steps may have up to 50 meV left. The size correction (after Kumagai and Oba) uses a static permittivity of 11.8 to 12.0 by axis.", "Where Nb has a partly filled d or f shell, its levels are less sure, since r²SCAN misplaces such a shell.", "The remaining notes are on the crystal's structure and ground state.", "The gap in r²SCAN is typically 20 to 30% too narrow, by our tests."], "caution": "Some of these results are doubtful; see the notes after them.", "values": {"host_band_gap_eV": 1.81, "stable_charges": [1, 0, -1], "transition_levels": [{"charges": "+1/0", "above_valence_band_eV": 0.57, "below_conduction_band_eV": 1.24}, {"charges": "0/-1", "above_valence_band_eV": 1.3, "below_conduction_band_eV": 0.5}], "formation_energy_with_fermi_level_at_valence_band_top_eV": {"+1": 1.72, "0": 2.29, "-1": 3.6, "-2": 6.09}, "formation_energy_with_fermi_level_in_mid_gap_eV": 2.29, "growth_for_these_energies": {"favours_the_defect": "most", "chemical_potentials_from_elements_at_0_K_eV": {"Nb": -1.74, "Si": -0.45}, "in_equilibrium_with": ["solid ZnSiAs₂ from the Materials Project", "solid ZnSiP₂ from the Materials Project", "solid Zn₃As₂ from the Materials Project", "solid ZnAs₂ from the Materials Project", "solid NbP from the Materials Project"]}, "unpaired_electrons": {"+1": 0, "0": 1, "-1": 2}, "capture_of_a_carrier": {"charge_before": 1, "captures": "electron", "zero_phonon_line_eV": 1.24, "relaxation_energy_eV": 0.08, "mean_phonon_energy_meV": null, "huang_rhys_factor": null, "classical_barrier_to_nonradiative_capture_eV": null, "emission_peak_if_radiative_eV": 1.15, "emission_width_at_300_K_eV": 0.15}}, "structure": {"cell": {"a": 7.771, "b": 7.766, "c": 6.576, "beta": 125.75}, "sites": [["Zn", "4a", 0, 0.1338, 0], ["Si", "4a", 0.0137, 0.3803, 0.4998], ["As", "4a", 0.1403, 0.1307, 0.7499], ["P", "4a", 0.1256, 0.3842, 0.2502]], "relaxed_in": "r²SCAN", "starting_structure": "a calculated one from the Open Quantum Materials Database"}, "ground_state": {"method": "r²SCAN", "program": "our DFT code", "energy_above_hull_meV_per_atom": 4, "magnetic_order": "none"}, "notes_on_the_results": {"notes": ["Aligned by the mean electrostatic potential, HSE06's valence-band top lies 0.27 eV below r²SCAN's, and its conduction-band bottom 0.11 eV above r²SCAN's, whose gap is 1.43 eV with the supercell's settings. Unless it is said below, a deep level stays put while those edges move, so its depth changes by that edge's shift.", "At a charge of +1, it has 2 P at 2.40 Å and 2 As at 2.48 Å, where Si had 2 P at 2.26 Å and 2 As at 2.36 Å. At a charge of 0, with one unpaired electron and 83% of the atoms' spin on one Nb, it has 2 P at 2.41 Å and 2 As at 2.50 Å, where Si had 2 P at 2.26 Å and 2 As at 2.36 Å. At a charge of −1, with two unpaired electrons and 84% of the atoms' spin on one Nb, it has 2 P at 2.44 Å and 2 As at 2.52 Å, where Si had 2 P at 2.26 Å and 2 As at 2.36 Å.", "These energies put the crystal 4 meV per atom above its competing phases of other formulas, which is within the functional's error, so it is taken as level with them, which narrows the chemical potentials' range or fixes them.", "At a charge of +1 the defect can capture an electron from the conduction-band bottom, which frees 1.24 eV. The atoms then move, by 1.2 amu^½ Å in mass-weighted distance, and give 0.08 eV to phonons, so the emission peaks at 1.15 eV. Of that relaxation, 0.02 eV is the correction for the cell's size, mostly for the ions' polarisation beyond it. The motion and its forces are only those within the cell. They relax too little within the cell for the phonons' energy to be told from noise, but by a classical estimate the band is 0.15 eV wide at half its height at 300 K. As it came, that energy is 34 meV, for a Huang–Rhys factor of 2.5, which is only for information. The two states' parabolas cross 4.0 eV up, which is the classical barrier to capture without light. Any error in HSE06's gap passes into these energies. This isn't the light of a transition within Nb's own d or f shells, which wasn't calculated. With so little relaxation the barrier can't be told from noise either. In our tests in GaN, this method's emission peaks were 0.15 to 0.9 eV too low.", "With the Fermi level at the valence-band top, the formation energy is 8.83 eV at a charge of −3. By these runs that charge is never stable, and in a larger cell the defect may not keep it.", "At a charge of −2, where it isn't stable, the last carriers may be the band's own, which only so small a cell holds near the defect. Each charge's spin was chosen at a k-point that splits degenerate levels, and in PBEsol unless another came close there, so a higher one may be the true one. Only the nearest neighbours are listed, so longer bonds may be left out."], "on_the_method": {"known_error": "Twenty donors' levels were 0.15 eV from measured ones on average, but the seven deeper than 0.1 eV were 0.4 off and the worst 1.4; formation energies were 0.5 eV off for Schottky and Frenkel pairs, nearly all in halides, and a like calculation of neutral oxygen vacancies was 0.8 eV off."}}, "run_times": {"this_property": ["Our DFT code, r²SCAN single point (8 atoms, 60 k-points): 10 s on 4 vCPUs (AMD EPYC).", "Our DFT code, HSE06 single point with band energies (8 atoms, 100 k-points, bands at 3 k-points): 83 s on 16 vCPUs (AMD EPYC).", "Our DFT code, r²SCAN single point with band energies (8 atoms, 128 k-points, bands at 4 k-points): 17 s on 4 vCPUs (AMD EPYC).", "Our DFT code, r²SCAN DFPT Γ-point phonons, permittivity and Born charges with their ground state (8 atoms, 128 k-points, 432-point k-mesh for the density and further k-points of its own for the field's response): 75 s on 16 vCPUs (AMD EPYC).", "pydefect, finite-size charge corrections, 25 runs: 2 to 3 s each on 4 vCPUs, summing to 51 s.", "Its runs, timed or not, include those on the perfect crystal, and any on an element, but not those behind its hull of competing phases."]}}